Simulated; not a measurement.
{"formula": "Fe3CoPd4", "space_group": "C2/m", "property": "magnetic ground state among collinear orders", "method": {"name": "r²SCAN", "program": "dft", "known_error": "On metals of V to Ni other than oxides and halides in our tests, it told rightly whether a magnet has a net moment or is an antiferromagnet in 82 of 96, made strong magnets' net moments 14% too large on average, and gave moments to 13 of 22 that have no magnetic order. Its competing phases and elements may have used any of our builds. Put on one zero, their energies agreed within 0.13 meV per atom in nine of ten, but about one magnetic run in fifty ended in another state."}, "notes": ["The moments are spins alone, and a site's is that within a sphere whose radius is about 0.4 of its atom's shortest bond.", "A label such as Fe1 counts that element's sites, in the structure's order.", "Moments that are too large can reverse the polarisation's sign, as they do in iron.", "r²SCAN puts the magnetic metals Cr, Fe and Co too low in energy beside many of their compounds, so one that has been made can seem unstable, most of all where that element is among its competing phases.", "In our tests r²SCAN made most magnetic metals' net moments too large, a few by over half. A weak moment can be several times too large, and even a large one may not be real."], "caution": "Some of these results are doubtful; see the notes after them.", "structure": {"cell": {"a": 8.4, "b": 3.792, "c": 7.66, "beta": 117.17}, "sites": [["Fe", "2a", 0, 0, 0], ["Fe", "4i", 0.4991, 0, 0.2555], ["Co", "2c", 0, 0, 0.5], ["Pd", "4i", 0.2494, 0, 0.3753], ["Pd", "4i", 0.2503, 0, 0.8744]], "relaxed_in": "r²SCAN", "starting_structure": "a calculated one from the Alexandria database"}, "values": {"magnetic_order": "ferromagnetic", "kind_of_order_is_decided_in_this_method": true, "net_moment_μB_per_formula_unit": 12.94, "magnetisation_T": 1.39, "site_moments_μB": {"Fe1": 3.23, "Fe2": 3.34, "Co": 2.12, "Pd1": 0.38, "Pd2": 0.37}, "spin_polarisation_at_fermi_level_percent": -42, "list_of_orders": [{"order": "parallel spins", "energy_meV_per_magnetic_atom": 0}, {"order": "spins opposed in none of the Co–Fe2 pairs at 2.66 Å, none of the Fe1–Fe2 pairs at 2.73 Å, all at 3.73 Å and all of the Co–Fe2 pairs at 3.74 Å", "energy_meV_per_magnetic_atom": 91}, {"order": "spins opposed in none of the Co–Fe2 pairs at 2.66 Å, all of the Fe1–Fe2 pairs at 2.73 Å, all at 3.73 Å and none of the Co–Fe2 pairs at 3.74 Å", "energy_meV_per_magnetic_atom": 113}, {"order": "Co opposed to Fe (spins opposed in all of the Co–Fe2 pairs at 2.66 Å, none of the Fe1–Fe2 pairs at 2.73 Å, none at 3.73 Å and all of the Co–Fe2 pairs at 3.74 Å)", "energy_meV_per_magnetic_atom": 142}]}, "ground_state": {"method": "r²SCAN", "program": "dft", "energy_above_hull_meV_per_atom": 78}, "notes_on_the_results": {"notes": ["By their coarse meshes of k-points, the list's energies can be several meV off.", "The polarisation is averaged over about 0.1 eV, and is negative since it favours the minority spin.", "This is the lowest state found from 16 collinear starts. The list's distances and energies, per Fe or Co atom, are from rougher runs with fewer k-points, on the structure relaxed from parallel spins. With the two compared states relaxed and with the full k-points, the best other state lies 81 meV per Fe or Co atom higher. The list leaves out further states, from +158 up."]}}